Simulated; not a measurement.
{"material": "amorphous Hf₄₀Zr₄₀Y₂₀ oxynitride with 19% N", "family": "amorphous high-κ oxides", "design": {"base": "Y", "second": "Hf", "second_percent": 40, "third": "Zr", "third_percent": 40, "fourth": null, "fourth_percent": 0, "nitrogen": 19}, "nominal_atomic_percent": {"Hf": 14.62, "N": 12.05, "O": 51.39, "Y": 7.31, "Zr": 14.62}, "method": "One cell of this glass, which learned potentials quenched from the melt and DFT then relaxed. One cell's values scatter about the glass's. Springs kept the hot anions from pairing. So fast a quench leaves more disorder than a real glass has, and the composition may really crystallise or unmix. VASP then calculated the cells in r²SCAN+rVV10 at one k-point, without spin. A cell counts as relaxed if no force is over 0.15 eV/Å. A learned potential proposes how the ions follow a strain or a field, and directions in which it slides are pinned. That can leave one cell's modulus a fifth too high. The moduli are Voigt's averages, an upper bound. Neighbours are counted within 1.32 times the cation's usual distance to its three nearest anions, and their means are over the cations. The mean bond length averages each kind of bond's median. The formation energy is from the elements' crystals and molecules, whose runs had their own cutoff and k-meshes, with no correction. The electrons' responses are plain r²SCAN's. The spectrum is of independent electrons on a finer mesh, with the empty bands raised by HSE06's shift. Tauc's line is fitted where α is 30,000 to 200,000 per cm, and no gap is given where it ends well below the cells' lowest transitions. The index is at 633 nm, from ε∞ in a finite field, with that spectrum's dispersion.", "check_against_measurements": {"summary": "Against measurements on dense films and bulk glasses of oxides and oxynitrides, this method's mean error, and its root-mean-square error in a change, were: density 1% low and 5% (45 cases); Young's modulus 18% low and 21% (29 cases); index 1% high and 3% (34 cases); dielectric constant κ 3% low and 37% (76 cases); Tauc gap 13% low and 23% (31 cases, and 1 with no value). Over amorphous materials of all sorts, they were 1% high and 2% for 50 bond lengths, and 1% high and 13% for 53 coordination numbers. No formation energy or thermal conductivity was compared.", "properties": {"density": {"bar": "met", "least_change_taken_as_resolved": "12%"}, "Young's modulus": {"bar": "missed, with an error in a change of 21% (23% among films), against a bar of 11% and 64% for predicting no change", "least_change_taken_as_resolved": "26%"}, "refractive index": {"bar": "missed, with an error in a change of 4.1% among films, against a bar of 3.5% and 19% for predicting no change", "least_change_taken_as_resolved": "7%"}, "dielectric constant κ": {"bar": "missed, with an error in a change of 37% (45% among films), against a bar of 15% and 90% for predicting no change", "least_change_taken_as_resolved": "57%"}, "Tauc gap": {"bar": "missed, with an error in a change of 23%, against a bar of 9% and 39% for predicting no change", "least_change_taken_as_resolved": "26%"}, "mean bond length": {"bar": "missed, with an error in a change of 2.7% among films, against a bar of 2% and 22% for predicting no change", "least_change_taken_as_resolved": "4%"}, "mean coordination number": {"bar": "missed, with an error in a change of 13% (15% among films), against a bar of 10% and 69% for predicting no change", "least_change_taken_as_resolved": "17%"}}}, "known_limit": "In the comparison with measurements, five of nine films with much La or Zr had a calculated κ of 1.6 to 1.8 times the measured one, though two of LaLuO₃ had a third too little. So a rise in κ that comes from adding either may not be real.", "atoms_in_the_cell": {"Hf": 14, "N": 12, "O": 50, "Y": 8, "Zr": 14}, "density_g_per_cm3": 7.04, "youngs_modulus_gpa": 116.953, "mean_coordination": 6.111, "mean_bond_length_angstrom": 2.172, "formation_energy_ev_per_atom": -3.297, "bulk_modulus_gpa": 113.372, "shear_modulus_gpa": 44.031, "failures": [], "structure_from_the_learned_potential": {"cubic_cell_side_angstrom": 10.876, "positions_angstrom": {"Hf": [[6.022, 4.894, 7.103], [1.406, 3.388, 5.563], [9.981, 1.019, 3.863], [9.579, 1.029, 9.898], [2.299, 0.88, 3.66], [0.716, 0.58, 6.93], [10.471, 3.822, 8.836], [4.791, 9.05, 1.477], [3.524, 10.145, 9.059], [1.74, 8.537, 3.225], [8.939, 9.965, 7.393], [7.92, 2.291, 6.627], [1.671, 10.424, 0.797], [3.975, 5.974, 4.784]], "N": [[2.742, 6.449, 6.46], [7.017, 5.057, 0.133], [0.116, 2.482, 10.261], [8.522, 10.483, 2.973], [10.033, 10.871, 5.793], [8.094, 0.825, 8.16], [0.67, 10.369, 3.432], [3.119, 9.911, 2.249], [7.295, 8.922, 8.325], [7.364, 6.151, 8.156], [0.783, 2.378, 3.802], [7.531, 4.944, 2.875]], "O": [[0.185, 5.119, 5.302], [0.665, 5.32, 8.066], [2.974, 0.591, 10.43], [4.781, 7.032, 0.648], [9.027, 2.479, 4.947], [5.181, 9.481, 10.36], [0.282, 2.53, 7.148], [4.753, 5.392, 8.685], [2.278, 1.401, 5.687], [7.312, 4.142, 5.742], [5.967, 8.218, 2.87], [7.676, 9.432, 5.667], [5.656, 6.686, 5.942], [10.568, 10.688, 8.518], [1.28, 7.852, 8.262], [2.347, 6.679, 2.209], [4.288, 10.278, 5.406], [0.052, 7.254, 3.46], [1.206, 8.553, 5.45], [2.022, 1.453, 1.663], [6.345, 1.519, 5.383], [8.497, 6.901, 4.934], [4.739, 4.204, 5.598], [4.117, 1.903, 3.461], [7.701, 7.586, 0.643], [6.054, 3.012, 7.953], [4.777, 5.324, 2.825], [10.225, 4.498, 2.36], [4.162, 8.424, 8.012], [2.416, 5.89, 10.178], [2.485, 8.964, 10.391], [9.711, 4.929, 10.438], [5.78, 10.787, 2.028], [2.468, 4.672, 4.294], [8.125, 2.453, 10.636], [9.402, 2.05, 2.016], [9.701, 8.059, 6.86], [1.853, 4.25, 1.558], [0.731, 8.551, 1.215], [6.642, 2.587, 1.964], [8.113, 10.563, 10.8], [8.784, 3.544, 7.967], [9.985, 7.725, 10.138], [3.44, 7.903, 4.306], [4.439, 3.651, 0.244], [10.598, 10.86, 0.434], [5.865, 1.365, 10.553], [4.951, 0.374, 8.143], [2.345, 10.325, 7.443], [2.795, 3.499, 7.193]], "Y": [[9.423, 9.046, 1.041], [5.917, 3.406, 3.863], [8.982, 4.821, 4.527], [4.29, 1.604, 1.21], [4.396, 1.645, 6.47], [9.692, 8.849, 4.567], [5.544, 7.445, 9.335], [6.204, 10.27, 4.282]], "Zr": [[6.62, 10.678, 9.212], [0.984, 5.447, 3.114], [7.472, 7.517, 6.554], [1.125, 7.494, 10.177], [3.505, 5.347, 1.015], [8.415, 6.374, 9.954], [0.575, 6.92, 6.639], [2.812, 5.258, 8.096], [6.504, 6.384, 1.921], [7.593, 0.852, 1.538], [8.415, 3.956, 1.304], [6.209, 3.291, 10.037], [0.493, 2.753, 1.432], [3.182, 8.735, 6.237]]}}, "structure_relaxed_by_dft": {"cubic_cell_side_angstrom": 10.877, "positions_angstrom": {"Hf": [[5.862, 4.86, 7.092], [1.519, 3.529, 5.887], [9.939, 1.041, 3.911], [9.539, 1.172, 9.812], [2.211, 1.043, 3.657], [0.766, 0.502, 6.873], [10.545, 3.917, 8.753], [4.831, 9.021, 1.532], [3.467, 10.031, 9.132], [1.779, 8.561, 3.294], [9.028, 9.84, 7.494], [7.859, 2.239, 6.69], [1.596, 10.391, 0.795], [3.986, 6.012, 4.617]], "N": [[2.749, 6.53, 6.265], [7.231, 5.109, 0.083], [10.872, 2.713, 10.318], [8.484, 10.483, 3.008], [9.985, 10.815, 5.828], [8.041, 0.696, 8.162], [0.688, 10.421, 3.447], [3.096, 9.8, 2.14], [7.356, 8.734, 8.485], [7.321, 6.057, 8.109], [0.716, 2.441, 3.786], [7.475, 4.893, 2.932]], "O": [[0.146, 5.022, 5.156], [0.837, 4.965, 7.458], [2.973, 0.528, 10.46], [4.82, 7.004, 0.681], [8.992, 2.463, 5.033], [5.107, 9.402, 10.392], [0.368, 2.421, 7.264], [4.718, 5.399, 8.721], [2.305, 1.518, 5.712], [7.353, 4.135, 5.916], [6.032, 8.181, 2.925], [7.663, 9.399, 5.785], [5.598, 6.731, 5.931], [10.608, 10.767, 8.513], [1.21, 7.307, 8.23], [2.37, 6.611, 2.372], [4.411, 10.296, 5.473], [0.252, 7.202, 3.91], [1.357, 8.777, 5.545], [2.015, 1.438, 1.624], [6.326, 1.516, 5.406], [8.459, 6.89, 4.875], [4.796, 4.299, 5.46], [4.102, 1.9, 3.398], [7.767, 7.631, 0.705], [6.046, 2.972, 7.954], [4.792, 5.298, 2.758], [10.211, 4.575, 2.197], [4.0, 8.222, 8.144], [2.351, 5.927, 10.236], [2.043, 9.023, 10.183], [10.198, 5.638, 9.833], [5.774, 10.78, 2.025], [2.514, 4.591, 4.339], [8.092, 2.434, 10.725], [9.317, 2.076, 2.119], [9.765, 7.986, 6.795], [1.892, 4.173, 1.591], [0.6, 8.48, 1.342], [6.576, 2.608, 1.923], [8.126, 10.641, 10.777], [8.836, 3.244, 8.216], [9.848, 8.222, 9.973], [3.554, 8.009, 4.26], [4.513, 3.692, 0.235], [10.576, 0.196, 0.463], [5.876, 1.353, 10.527], [4.956, 0.213, 8.186], [2.435, 10.349, 7.446], [3.02, 3.687, 7.269]], "Y": [[9.371, 9.18, 1.061], [5.852, 3.323, 3.86], [8.918, 4.77, 4.575], [4.263, 1.608, 1.159], [4.402, 1.501, 6.555], [9.624, 8.881, 4.554], [5.536, 7.367, 9.386], [6.281, 10.247, 4.296]], "Zr": [[6.611, 10.583, 9.248], [1.007, 5.311, 3.183], [7.442, 7.443, 6.523], [0.813, 7.406, 10.16], [3.463, 5.326, 1.014], [8.435, 6.645, 9.787], [0.628, 6.874, 6.27], [2.758, 5.607, 8.12], [6.541, 6.391, 1.921], [7.546, 0.897, 1.507], [8.367, 3.931, 1.402], [6.257, 3.311, 10.031], [0.451, 2.71, 1.467], [3.297, 8.731, 6.224]]}}, "run_times": ["melt and quench on the learned potential PET-MAD-S 1.6 (with VASP's single points, to correct its pressure), 6 runs (96 to 104 atoms): 4,488 to 13,851 s each on 4 vCPUs (AMD EPYC).", "r²SCAN+rVV10 relaxation in VASP, 6 runs (96 to 104 atoms): 276 to 2,004 s each on 16 vCPUs (AMD EPYC, Intel Xeon).", "r²SCAN response to a field in VASP, 4 runs (96 to 104 atoms): 943 to 3,482 s each on 16 vCPUs (AMD EPYC, Intel Xeon).", "r²SCAN+rVV10 force constants in VASP, 4 runs (96 to 104 atoms): 261 to 877 s each on 16 vCPUs (AMD EPYC, Intel Xeon).", "r²SCAN+rVV10 elastic constants in VASP, 6 runs (96 to 104 atoms): 711 to 1,270 s each on 16 vCPUs (AMD EPYC).", "HSE06 levels in VASP, 4 runs (96 to 104 atoms): 236 to 328 s each on 16 vCPUs (AMD EPYC).", "r²SCAN optical spectrum in VASP, 4 runs (96 to 104 atoms): 529 to 866 s each on 16 vCPUs (AMD EPYC, Intel Xeon)."]}